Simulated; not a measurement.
{"formula": "C14H20O2S", "space_group": "P1", "property": "electric field gradients and quadrupole couplings", "method": {"name": "r²SCAN+rVV10", "program": "dft", "known_error": "In our tests on 74 crystals, 83 quadrupole couplings of various elements lay typically 10% from the measured ones, and within 25% four times in five, though small ones can be far off."}, "notes": ["The gradients are for atoms at rest. Vzz is the tensor's principal value of largest size. A coupling is the size of eQVzz/h, for the isotope's tabulated quadrupole moment Q (Stone, IAEA, INDC(NDS)-0833, 2021). A site's number counts its element's sites in the structure's order.", "Our tests had no ²H. Where water or a CH₃, NH₃ or NH₄ group turns, a measured coupling is an average, and can be far smaller.", "The remaining notes are on the crystal's structure and ground state.", "In a crystal of molecules, the gap in r²SCAN+rVV10 was typically 35 to 45% narrower than by G₀W₀ in our tests."], "caution": "Some of these results are doubtful; see the notes after them.", "structure": {"cell": {"a": 5.255, "b": 8.873, "c": 14.431, "alpha": 79.42, "beta": 88.76, "gamma": 88.65}, "sites": [["C", "1a", 0, 0, 0], ["C", "1a", -0.0377, 0.2759, 0.5538], ["C", "1a", 0.0249, 0.1391, 0.137], ["C", "1a", 0.071, 0.7543, 0.4732], ["C", "1a", 0.0979, 0.7931, 0.5613], ["C", "1a", 0.253, 0.6583, 0.4417], ["C", "1a", 0.25, 0.3215, 0.791], ["C", "1a", 0.3238, 0.7745, 0.2585], ["C", "1a", 0.3036, 0.7349, 0.6171], ["C", "1a", 0.3471, 0.4861, 0.9114], ["C", "1a", 0.4193, 0.6404, 0.0397], ["C", "1a", 0.4167, 0.3418, 0.8726], ["C", "1a", 0.4462, 0.774, 0.1767], ["C", "1a", 0.4596, 0.5992, 0.4963], ["C", "1a", 0.5, 0.5009, 0.9976], ["C", "1a", 0.4839, 0.6385, 0.5847], ["C", "1a", 0.5306, 0.6372, 0.1363], ["C", "1a", 0.5574, 0.1065, 0.509], ["C", "1a", 0.5752, 0.1388, 0.5992], ["C", "1a", 0.7432, 0.1601, 0.4417], ["C", "1a", 0.8173, 0.2792, 0.2577], ["C", "1a", 0.7855, 0.813, 0.7917], ["C", "1a", 0.776, 0.2244, 0.6215], ["C", "1a", 0.8556, 0.9823, 0.9124], ["C", "1a", 0.9137, 0.1399, 0.0406], ["C", "1a", 0.94, 0.277, 0.1761], ["C", "1a", 0.9385, 0.8383, 0.8756], ["C", "1a", 0.9487, 0.2426, 0.4635], ["H", "1a", -0.0427, 0.8683, 0.5865], ["H", "1a", 0.0955, 0.2798, 0.4108], ["H", "1a", 0.1417, 0.845, 0.8565], ["H", "1a", 0.0489, 0.3266, 0.8117], ["H", "1a", 0.1191, 0.3425, 0.571], ["H", "1a", 0.2046, 0.0056, 0.9838], ["H", "1a", 0.1435, 0.4842, 0.9305], ["H", "1a", 0.2119, 0.6448, 0.0476], ["H", "1a", 0.2747, 0.879, 0.2846], ["H", "1a", 0.2805, 0.4118, 0.7295], ["H", "1a", 0.3585, 0.1336, 0.1926], ["H", "1a", 0.286, 0.2109, 0.7696], ["H", "1a", 0.3227, 0.7642, 0.6863], ["H", "1a", 0.3711, 0.5874, 0.8559], ["H", "1a", 0.3999, 0.2425, 0.9298], ["H", "1a", 0.4743, 0.3969, 0.0509], ["H", "1a", 0.3999, 0.0423, 0.49], ["H", "1a", 0.4745, 0.7467, -0.0071], ["H", "1a", 0.4953, 0.8847, 0.1345], ["H", "1a", 0.4702, 0.531, 0.1828], ["H", "1a", 0.4304, 0.0974, 0.6517], ["H", "1a", 0.5994, 0.5247, 0.4699], ["H", "1a", 0.6177, 0.3451, 0.8503], ["H", "1a", 0.6438, 0.5932, 0.6282], ["H", "1a", 0.5824, 0.8086, 0.8101], ["H", "1a", 0.7035, 0.5055, 0.9794], ["H", "1a", 0.6507, 0.9776, 0.9292], ["H", "1a", 0.706, 0.1425, 0.0482], ["H", "1a", 0.7671, 0.3843, 0.2829], ["H", "1a", 0.8103, 0.9068, 0.7317], ["H", "1a", 0.8638, 0.6349, 0.1919], ["H", "1a", 0.7876, 0.2507, 0.6917], ["H", "1a", 0.8401, 0.7057, 0.7689], ["H", "1a", 0.8804, 0.0835, 0.8568], ["H", "1a", 0.9205, 0.7396, 0.933], ["H", "1a", 0.9668, 0.2461, -0.007], ["H", "1a", 0.9889, 0.3871, 0.1331], ["H", "1a", 0.9097, 0.7954, 0.4293], ["H", "1a", 0.9731, 0.8965, 0.0536], ["H", "1a", 0.9657, 0.0334, 0.1842], ["O", "1a", 0.2956, 0.1409, 0.1284], ["O", "1a", 0.4271, 0.1018, 0.3152], ["O", "1a", 0.8015, 0.6383, 0.1279], ["O", "1a", 0.9281, 0.6079, 0.3148], ["S", "1a", 0.2131, 0.6035, 0.3297], ["S", "1a", 0.7118, 0.1074, 0.3286]], "relaxed_in": "r²SCAN+rVV10", "starting_structure": "a measured one from the Crystallography Open Database"}, "values": {"sites": {"C1": {"Vzz_1e21_V_per_m2": -0.64, "asymmetry": 0.6}, "C2": {"Vzz_1e21_V_per_m2": 3.01, "asymmetry": 0.08}, "C3": {"Vzz_1e21_V_per_m2": 3.29, "asymmetry": 0.27}, "C4": {"Vzz_1e21_V_per_m2": 3.09, "asymmetry": 0.15}, "C5": {"Vzz_1e21_V_per_m2": 3.01, "asymmetry": 0.08}, "C6": {"Vzz_1e21_V_per_m2": -2.32, "asymmetry": 0.41}, "C7": {"Vzz_1e21_V_per_m2": 0.26, "asymmetry": 0.77}, "C8": {"Vzz_1e21_V_per_m2": -2.6, "asymmetry": 0.08}, "C9": {"Vzz_1e21_V_per_m2": 3.08, "asymmetry": 0.13}, "C10": {"Vzz_1e21_V_per_m2": -0.24, "asymmetry": 0.65}, "C11": {"Vzz_1e21_V_per_m2": -0.63, "asymmetry": 0.97}, "C12": {"Vzz_1e21_V_per_m2": -0.52, "asymmetry": 0.7}, "C13": {"Vzz_1e21_V_per_m2": 4.07, "asymmetry": 0.21}, "C14": {"Vzz_1e21_V_per_m2": 3.05, "asymmetry": 0.13}, "C15": {"Vzz_1e21_V_per_m2": -0.63, "asymmetry": 0.58}, "C16": {"Vzz_1e21_V_per_m2": 2.94, "asymmetry": 0.11}, "C17": {"Vzz_1e21_V_per_m2": 3.31, "asymmetry": 0.26}, "C18": {"Vzz_1e21_V_per_m2": 3.05, "asymmetry": 0.18}, "C19": {"Vzz_1e21_V_per_m2": 2.94, "asymmetry": 0.14}, "C20": {"Vzz_1e21_V_per_m2": -2.34, "asymmetry": 0.62}, "C21": {"Vzz_1e21_V_per_m2": -2.54, "asymmetry": 0.06}, "C22": {"Vzz_1e21_V_per_m2": 0.23, "asymmetry": 0.44}, "C23": {"Vzz_1e21_V_per_m2": 3.03, "asymmetry": 0.13}, "C24": {"Vzz_1e21_V_per_m2": -0.24, "asymmetry": 0.74}, "C25": {"Vzz_1e21_V_per_m2": 0.64, "asymmetry": 0.95}, "C26": {"Vzz_1e21_V_per_m2": 4.33, "asymmetry": 0.18}, "C27": {"Vzz_1e21_V_per_m2": -0.52, "asymmetry": 0.63}, "C28": {"Vzz_1e21_V_per_m2": 2.93, "asymmetry": 0.19}, "H1": {"Vzz_1e21_V_per_m2": 2.86, "asymmetry": 0.06, "isotope": "2H", "quadrupole_coupling_size_MHz": 0.198, "highest_NQR_line_MHz": 0.151}, "H2": {"Vzz_1e21_V_per_m2": 2.8, "asymmetry": 0.07, "isotope": "2H", "quadrupole_coupling_size_MHz": 0.194, "highest_NQR_line_MHz": 0.149}, "H3": {"Vzz_1e21_V_per_m2": 2.75, "asymmetry": 0.03, "isotope": "2H", "quadrupole_coupling_size_MHz": 0.19, "highest_NQR_line_MHz": 0.144}, "H4": {"Vzz_1e21_V_per_m2": 2.8, "asymmetry": 0.03, "isotope": "2H", "quadrupole_coupling_size_MHz": 0.194, "highest_NQR_line_MHz": 0.147}, "H5": {"Vzz_1e21_V_per_m2": 2.86, "asymmetry": 0.06, "isotope": "2H", "quadrupole_coupling_size_MHz": 0.197, "highest_NQR_line_MHz": 0.151}, "H6": {"Vzz_1e21_V_per_m2": 2.75, "asymmetry": 0.02, "isotope": "2H", "quadrupole_coupling_size_MHz": 0.19, "highest_NQR_line_MHz": 0.144}, "H7": {"Vzz_1e21_V_per_m2": 2.7, "asymmetry": 0.03, "isotope": "2H", "quadrupole_coupling_size_MHz": 0.187, "highest_NQR_line_MHz": 0.141}, "H8": {"Vzz_1e21_V_per_m2": 2.64, "asymmetry": 0.03, "isotope": "2H", "quadrupole_coupling_size_MHz": 0.183, "highest_NQR_line_MHz": 0.138}, "H9": {"Vzz_1e21_V_per_m2": 2.73, "asymmetry": 0.09, "isotope": "2H", "quadrupole_coupling_size_MHz": 0.189, "highest_NQR_line_MHz": 0.146}, "H10": {"Vzz_1e21_V_per_m2": 2.78, "asymmetry": 0.02, "isotope": "2H", "quadrupole_coupling_size_MHz": 0.192, "highest_NQR_line_MHz": 0.145}, "H11": {"Vzz_1e21_V_per_m2": 3.39, "asymmetry": 0.18, "isotope": "2H", "quadrupole_coupling_size_MHz": 0.234, "highest_NQR_line_MHz": 0.186}, "H12": {"Vzz_1e21_V_per_m2": 2.84, "asymmetry": 0.02, "isotope": "2H", "quadrupole_coupling_size_MHz": 0.197, "highest_NQR_line_MHz": 0.148}, "H13": {"Vzz_1e21_V_per_m2": 2.89, "asymmetry": 0.06, "isotope": "2H", "quadrupole_coupling_size_MHz": 0.2, "highest_NQR_line_MHz": 0.153}, "H14": {"Vzz_1e21_V_per_m2": 2.75, "asymmetry": 0.02, "isotope": "2H", "quadrupole_coupling_size_MHz": 0.19, "highest_NQR_line_MHz": 0.144}, "H15": {"Vzz_1e21_V_per_m2": 2.71, "asymmetry": 0.02, "isotope": "2H", "quadrupole_coupling_size_MHz": 0.187, "highest_NQR_line_MHz": 0.141}, "H16": {"Vzz_1e21_V_per_m2": 2.62, "asymmetry": 0.03, "isotope": "2H", "quadrupole_coupling_size_MHz": 0.181, "highest_NQR_line_MHz": 0.137}, "H17": {"Vzz_1e21_V_per_m2": 2.83, "asymmetry": 0.06, "isotope": "2H", "quadrupole_coupling_size_MHz": 0.196, "highest_NQR_line_MHz": 0.15}, "H18": {"Vzz_1e21_V_per_m2": 2.74, "asymmetry": 0.04, "isotope": "2H", "quadrupole_coupling_size_MHz": 0.189, "highest_NQR_line_MHz": 0.144}, "H19": {"Vzz_1e21_V_per_m2": 2.74, "asymmetry": 0.04, "isotope": "2H", "quadrupole_coupling_size_MHz": 0.189, "highest_NQR_line_MHz": 0.144}, "H20": {"Vzz_1e21_V_per_m2": 2.54, "asymmetry": 0.04, "isotope": "2H", "quadrupole_coupling_size_MHz": 0.176, "highest_NQR_line_MHz": 0.134}, "H21": {"Vzz_1e21_V_per_m2": 2.9, "asymmetry": 0.06, "isotope": "2H", "quadrupole_coupling_size_MHz": 0.201, "highest_NQR_line_MHz": 0.153}, "H22": {"Vzz_1e21_V_per_m2": 2.8, "asymmetry": 0.07, "isotope": "2H", "quadrupole_coupling_size_MHz": 0.193, "highest_NQR_line_MHz": 0.148}, "H23": {"Vzz_1e21_V_per_m2": 2.76, "asymmetry": 0.02, "isotope": "2H", "quadrupole_coupling_size_MHz": 0.19, "highest_NQR_line_MHz": 0.144}, "H24": {"Vzz_1e21_V_per_m2": 2.89, "asymmetry": 0.06, "isotope": "2H", "quadrupole_coupling_size_MHz": 0.2, "highest_NQR_line_MHz": 0.153}, "H25": {"Vzz_1e21_V_per_m2": 2.81, "asymmetry": 0.03, "isotope": "2H", "quadrupole_coupling_size_MHz": 0.194, "highest_NQR_line_MHz": 0.147}, "H26": {"Vzz_1e21_V_per_m2": 2.76, "asymmetry": 0.02, "isotope": "2H", "quadrupole_coupling_size_MHz": 0.191, "highest_NQR_line_MHz": 0.144}, "H27": {"Vzz_1e21_V_per_m2": 2.7, "asymmetry": 0.02, "isotope": "2H", "quadrupole_coupling_size_MHz": 0.187, "highest_NQR_line_MHz": 0.141}, "H28": {"Vzz_1e21_V_per_m2": 2.64, "asymmetry": 0.03, "isotope": "2H", "quadrupole_coupling_size_MHz": 0.183, "highest_NQR_line_MHz": 0.138}, "H29": {"Vzz_1e21_V_per_m2": 2.74, "asymmetry": 0.08, "isotope": "2H", "quadrupole_coupling_size_MHz": 0.189, "highest_NQR_line_MHz": 0.146}, "H30": {"Vzz_1e21_V_per_m2": 2.8, "asymmetry": 0.02, "isotope": "2H", "quadrupole_coupling_size_MHz": 0.193, "highest_NQR_line_MHz": 0.146}, "H31": {"Vzz_1e21_V_per_m2": 3.37, "asymmetry": 0.17, "isotope": "2H", "quadrupole_coupling_size_MHz": 0.233, "highest_NQR_line_MHz": 0.185}, "H32": {"Vzz_1e21_V_per_m2": 2.89, "asymmetry": 0.06, "isotope": "2H", "quadrupole_coupling_size_MHz": 0.2, "highest_NQR_line_MHz": 0.153}, "H33": {"Vzz_1e21_V_per_m2": 2.81, "asymmetry": 0.02, "isotope": "2H", "quadrupole_coupling_size_MHz": 0.194, "highest_NQR_line_MHz": 0.146}, "H34": {"Vzz_1e21_V_per_m2": 2.75, "asymmetry": 0.02, "isotope": "2H", "quadrupole_coupling_size_MHz": 0.19, "highest_NQR_line_MHz": 0.143}, "H35": {"Vzz_1e21_V_per_m2": 2.72, "asymmetry": 0.02, "isotope": "2H", "quadrupole_coupling_size_MHz": 0.188, "highest_NQR_line_MHz": 0.142}, "H36": {"Vzz_1e21_V_per_m2": 2.73, "asymmetry": 0.04, "isotope": "2H", "quadrupole_coupling_size_MHz": 0.189, "highest_NQR_line_MHz": 0.143}, "H37": {"Vzz_1e21_V_per_m2": 2.72, "asymmetry": 0.03, "isotope": "2H", "quadrupole_coupling_size_MHz": 0.188, "highest_NQR_line_MHz": 0.143}, "H38": {"Vzz_1e21_V_per_m2": 2.83, "asymmetry": 0.06, "isotope": "2H", "quadrupole_coupling_size_MHz": 0.196, "highest_NQR_line_MHz": 0.15}, "H39": {"Vzz_1e21_V_per_m2": 2.62, "asymmetry": 0.03, "isotope": "2H", "quadrupole_coupling_size_MHz": 0.181, "highest_NQR_line_MHz": 0.137}, "H40": {"Vzz_1e21_V_per_m2": 2.54, "asymmetry": 0.04, "isotope": "2H", "quadrupole_coupling_size_MHz": 0.176, "highest_NQR_line_MHz": 0.134}, "O1": {"Vzz_1e21_V_per_m2": -16.1, "asymmetry": 0.95, "Vzz_axis": "at 90° to the line to its nearest atom, an H", "isotope": "17O", "quadrupole_coupling_size_MHz": 9.97, "highest_NQR_line_MHz": 2.66}, "O2": {"Vzz_1e21_V_per_m2": 16.9, "asymmetry": 0.36, "Vzz_axis": "towards a neighbouring S", "isotope": "17O", "quadrupole_coupling_size_MHz": 10.4, "highest_NQR_line_MHz": 3.06}, "O3": {"Vzz_1e21_V_per_m2": -16.1, "asymmetry": 0.95, "Vzz_axis": "at 90° to the line to its nearest atom, an H", "isotope": "17O", "quadrupole_coupling_size_MHz": 9.99, "highest_NQR_line_MHz": 2.67}, "O4": {"Vzz_1e21_V_per_m2": 16.6, "asymmetry": 0.3, "Vzz_axis": "towards a neighbouring S", "isotope": "17O", "quadrupole_coupling_size_MHz": 10.3, "highest_NQR_line_MHz": 3.04}, "S1": {"Vzz_1e21_V_per_m2": -19.3, "asymmetry": 0.29, "isotope": "33S", "quadrupole_coupling_size_MHz": 32.4, "highest_NQR_line_MHz": 16.4}, "S2": {"Vzz_1e21_V_per_m2": -19.3, "asymmetry": 0.27, "isotope": "33S", "quadrupole_coupling_size_MHz": 32.4, "highest_NQR_line_MHz": 16.4}}}, "ground_state": {"method": "r²SCAN+rVV10", "program": "dft", "energy_above_hull_meV_per_atom": 160, "magnetic_order": "none"}, "notes_on_the_results": {"notes": ["By Löwdin's projections, O2's p orbital along the axis of Vzz holds 1.36 electrons, and the two across it 1.80 each on average; O3's p orbital along the axis of Vzz holds 1.91 electrons, and the two across it 1.50 each on average; O4's p orbital along the axis of Vzz holds 1.36 electrons, and the two across it 1.80 each on average. These counts move charge from anions to cations, so they compare only between sites with like neighbours, and to about 0.03 electron. In our tests such counts followed large changes of a gradient, but not always those of about 10%.", "Where the asymmetry is near 1, Vzz's sign and axis say little.", "The remaining notes are on the crystal's structure and ground state.", "The crystal's relaxation moved far from the starting structure.", "Its volume ends 10% smaller than in the measured structure from which it began. The calculation leaves out thermal and zero-point expansion."]}, "run_times": {"this_property": ["r²SCAN+rVV10 single point with electric field gradients (74 atoms, 64 k-points): 51 s on 16 vCPUs (Intel Xeon).", "r²SCAN+rVV10 single point (74 atoms, 64 k-points): 1.9 min on 16 vCPUs (Intel Xeon).", "Together these used 43 vCPU-minutes."]}}